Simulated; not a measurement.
{"formula": "Ca2Au2BiSb", "space_group": "Pm", "property": "electric field gradients and quadrupole couplings", "method": {"name": "r²SCAN+rVV10", "program": "dft", "known_error": "These runs use's own PAW data, which differ from the ground state's."}, "notes": ["Spin–orbit coupling is left out, which can move the gradients at and beside Au, Bi and Sb. In our tests it moved some heavy elements' by next to nothing, and Bi's in Bi₂Se₃ by over half."], "caution": "Some of these results are doubtful; see the notes after them.", "values": {"sites": {"Ca1": {"Vzz_1e21_V_per_m2": 0.02}, "Ca2": {"Vzz_1e21_V_per_m2": 0.14, "asymmetry": 0.14, "isotope": "43Ca", "quadrupole_coupling_size_MHz": 0.142, "highest_NQR_line_MHz": 0.03}, "Ca3": {"Vzz_1e21_V_per_m2": -0.08, "asymmetry": 0.64, "isotope": "43Ca", "quadrupole_coupling_size_MHz": 0.079, "highest_NQR_line_MHz": 0.016}, "Ca4": {"Vzz_1e21_V_per_m2": 0.12, "asymmetry": 0.44, "isotope": "43Ca", "quadrupole_coupling_size_MHz": 0.115, "highest_NQR_line_MHz": 0.024}, "Ca5": {"Vzz_1e21_V_per_m2": -0.05, "asymmetry": 0.62, "isotope": "43Ca", "quadrupole_coupling_size_MHz": 0.051, "highest_NQR_line_MHz": 0.01}, "Ca6": {"Vzz_1e21_V_per_m2": -0.12, "asymmetry": 0.59, "isotope": "43Ca", "quadrupole_coupling_size_MHz": 0.115, "highest_NQR_line_MHz": 0.024}, "Ca7": {"Vzz_1e21_V_per_m2": 0.04, "asymmetry": 0.29, "isotope": "43Ca", "quadrupole_coupling_size_MHz": 0.044, "highest_NQR_line_MHz": 0.009}, "Ca8": {"Vzz_1e21_V_per_m2": -0.11, "asymmetry": 0.29, "isotope": "43Ca", "quadrupole_coupling_size_MHz": 0.112, "highest_NQR_line_MHz": 0.024}, "Au1": {"Vzz_1e21_V_per_m2": 4.75, "asymmetry": 0.89, "isotope": "197Au", "quadrupole_coupling_size_MHz": 62.9, "highest_NQR_line_MHz": 35.4}, "Au2": {"Vzz_1e21_V_per_m2": 3.84, "asymmetry": 0.51, "isotope": "197Au", "quadrupole_coupling_size_MHz": 50.8, "highest_NQR_line_MHz": 26.5}, "Au3": {"Vzz_1e21_V_per_m2": 4.71, "asymmetry": 0.37, "isotope": "197Au", "quadrupole_coupling_size_MHz": 62.2, "highest_NQR_line_MHz": 31.8}, "Au4": {"Vzz_1e21_V_per_m2": 0.66, "asymmetry": 0.61, "isotope": "197Au", "quadrupole_coupling_size_MHz": 8.68, "highest_NQR_line_MHz": 4.6}, "Au5": {"Vzz_1e21_V_per_m2": 4.67, "asymmetry": 0.09, "isotope": "197Au", "quadrupole_coupling_size_MHz": 61.8, "highest_NQR_line_MHz": 30.9}, "Au6": {"Vzz_1e21_V_per_m2": -4.51, "asymmetry": 0.87, "isotope": "197Au", "quadrupole_coupling_size_MHz": 59.6, "highest_NQR_line_MHz": 33.4}, "Au7": {"Vzz_1e21_V_per_m2": 3.94, "asymmetry": 0.88, "isotope": "197Au", "quadrupole_coupling_size_MHz": 52.2, "highest_NQR_line_MHz": 29.2}, "Au8": {"Vzz_1e21_V_per_m2": -4.34, "asymmetry": 0.11, "isotope": "197Au", "quadrupole_coupling_size_MHz": 57.4, "highest_NQR_line_MHz": 28.7}, "Bi1": {"Vzz_1e21_V_per_m2": 1.45, "asymmetry": 0.52, "Vzz_axis": "at 62° to its shortest bond (to Au)", "isotope": "209Bi", "quadrupole_coupling_size_MHz": 14.8, "highest_NQR_line_MHz": 2.42}, "Bi2": {"Vzz_1e21_V_per_m2": 2.55, "asymmetry": 0.88, "Vzz_axis": "at 60° to its shortest bond (to Au)", "isotope": "209Bi", "quadrupole_coupling_size_MHz": 26.1, "highest_NQR_line_MHz": 4.06}, "Bi3": {"Vzz_1e21_V_per_m2": 1.52, "asymmetry": 0.01, "Vzz_axis": "at 84° to its shortest bond (to Au)", "isotope": "209Bi", "quadrupole_coupling_size_MHz": 15.5, "highest_NQR_line_MHz": 2.58}, "Bi4": {"Vzz_1e21_V_per_m2": 1.37, "asymmetry": 0.88, "Vzz_axis": "at 80° to its shortest bond (to Au)", "isotope": "209Bi", "quadrupole_coupling_size_MHz": 14.0, "highest_NQR_line_MHz": 2.18}, "Sb1": {"Vzz_1e21_V_per_m2": -1.18, "asymmetry": 0.69, "isotope": "121Sb", "quadrupole_coupling_size_MHz": 15.5, "highest_NQR_line_MHz": 4.33}, "Sb2": {"Vzz_1e21_V_per_m2": -0.89, "asymmetry": 0.6, "isotope": "121Sb", "quadrupole_coupling_size_MHz": 11.6, "highest_NQR_line_MHz": 3.28}, "Sb3": {"Vzz_1e21_V_per_m2": null}, "Sb4": {"Vzz_1e21_V_per_m2": -0.85, "asymmetry": 0.0, "isotope": "121Sb", "quadrupole_coupling_size_MHz": 11.1, "highest_NQR_line_MHz": 3.34}}}, "structure": {"cell": {"a": 11.772, "b": 4.808, "c": 11.771, "beta": 109.46}, "sites": [["Ca", "1a", 0, 0, 0], ["Ca", "1a", 0.246, 0, 0.7422], ["Ca", "1a", 0.4958, 0, 0.4959], ["Ca", "1a", 0.7433, 0, 0.2464], ["Ca", "1b", 0.1206, 0.5, 0.3707], ["Ca", "1b", 0.374, 0.5, 0.1207], ["Ca", "1b", 0.6184, 0.5, 0.8683], ["Ca", "1b", 0.8723, 0.5, 0.6249], ["Au", "1a", 0.0025, 0, 0.7531], ["Au", "1a", 0.2491, 0, 0.4932], ["Au", "1a", 0.4952, 0, 0.2503], ["Au", "1a", 0.7465, 0, 0.9959], ["Au", "1b", 0.1283, 0.5, 0.1226], ["Au", "1b", 0.365, 0.5, 0.8648], ["Au", "1b", 0.6169, 0.5, 0.616], ["Au", "1b", 0.8653, 0.5, 0.3724], ["Bi", "1a", 0.4947, 0, 0.9946], ["Bi", "1a", 0.7465, 0, 0.7459], ["Bi", "1a", 0.9955, 0, 0.4968], ["Bi", "1b", 0.8718, 0.5, 0.1217], ["Sb", "1a", 0.2475, 0, 0.2462], ["Sb", "1b", 0.1224, 0.5, 0.8724], ["Sb", "1b", 0.37, 0.5, 0.6186], ["Sb", "1b", 0.6199, 0.5, 0.3711]], "relaxed_in": "r²SCAN+rVV10", "starting_structure": "a calculated one from the Open Quantum Materials Database"}, "ground_state": {"method": "r²SCAN+rVV10", "program": "dft", "energy_above_hull_meV_per_atom": 9, "magnetic_order": "none"}, "notes_on_the_results": {"notes": ["The gradients are for atoms at rest. Vzz is the tensor's principal value of largest size. A coupling is the size of eQVzz/h, for the isotope's tabulated quadrupole moment Q (Stone, IAEA, INDC(NDS)-0833, 2021, and for Bi arXiv:2503.19488). A site's number counts its element's sites in the structure's order.", "In 10²¹ V/m², Vzz comes out as −0.27 (asymmetry 0.82) at Sb3. That isn't given as a value, since it changes much with the k-points.", "At Bi1, a coarser mesh of k-points changes the gradient by 13%.", "At Bi2, a coarser mesh of k-points changes the gradient by 8%.", "At Bi3, a coarser mesh of k-points changes the gradient by 14%.", "At Bi4, a coarser mesh of k-points changes the gradient by 14%.", "By Löwdin's projections in the DFT code, Bi1's p orbital along the axis of Vzz holds 1.30 electrons, and the two across it 1.30 each on average; Bi2's p orbital along the axis of Vzz holds 1.29 electrons, and the two across it 1.30 each on average; Bi3's p orbital along the axis of Vzz holds 1.29 electrons, and the two across it 1.30 each on average. These counts move charge from anions to cations, so they compare only between sites with like neighbours, and to about 0.03 electron. In our tests an imbalance of under 0.2 electron followed the gradient poorly.", "The gradient at Au1, Au2, Au3, Au4, Au5, Au6, Au7 and Au8 is less sure than the known error says. Those of linear gold(I) were 11 to 38% too small, and those of square-planar gold(III) up to 1.9 mm/s off, most of all where the measured one is near zero.", "At Ca1, Ca2, Ca3, Ca4, Ca5, Ca6, Ca7, Ca8, Au1, Au2, Au3, Au4, Au5, Au6, Au7, Au8, Sb1, Sb2 and Sb4, a coarser mesh of k-points may change the gradient by up to a quarter, or by 0.04 × 10²¹ V/m² where it is small.", "At Ca1 the asymmetry comes out as 0.79, and 43Ca's coupling and highest NQR line as 0.022 and 0.004 MHz. Only Vzz is given as a value, and it shows only that the gradient is near zero, since in a metal so small a one may be mostly the k-mesh's noise.", "Where the asymmetry is near 1, Vzz's sign and axis say little.", "The remaining notes are on the crystal's structure and ground state.", "The ground state's bands, in r²SCAN+rVV10, touch or overlap only slightly, and that functional can close a real gap.", "Spin–orbit coupling takes the ground state's density of states at the Fermi level from 0.04 to 0.07 per eV per atom."]}, "run_times": {"this_property": ["r²SCAN+rVV10 single point with electric field gradients (24 atoms, 330 k-points): 2.1 min on 16 vCPUs (Intel Xeon).", "r²SCAN+rVV10 single point with electric field gradients on a coarser k-mesh as a check (24 atoms, 144 k-points): 54 s on 16 vCPUs (Intel Xeon).", "r²SCAN+rVV10 single point (24 atoms, 144 k-points): 2.3 min on 16 vCPUs (Intel Xeon).", "Together these used 86 vCPU-minutes."]}}